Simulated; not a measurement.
{"formula": "BaInBi3", "space_group": "Pmn2_1", "property": "optical response and colour of a metal", "method": {"name": "r²SCAN+rVV10", "program": "dft", "known_error": "In our tests on 21 metals, its reflectance near 633 nm missed the measured one by 4 percentage points in the median, but by 19 to 28 in copper, TiN and AuAl₂, and in an earlier test by 38 in VN."}, "notes": ["The spectrum is that of independent particles, without local fields or spin–orbit coupling. The free electrons' damping isn't calculated, but taken as 0.1 eV. The transitions between bands are smeared by 0.1 eV, and their lifetimes, which would smooth peaks and dips, are left out.", "A reflectance is a flat surface's at normal incidence, and the colour is that of its mirror reflection in daylight. They and ε are means over polarisations. The film is free-standing and has that mean ε, and the sunlight is AM1.5G. The sphere is far smaller than the wavelength, and a value for a range is a mean over photon energy. The dip is the lowest clear local minimum from 390 to 750 nm, and its place is only rough.", "The lowest plasmon is taken as the first energy at which ε₁ rises through zero with an ε₂ under 2, or under 5 if that zero is sharp. The strongest peak of energy loss can lie far higher. Over 8 eV ε₁ often grazes zero, so the plasmon can be many eV wide, and another zero could have counted. Its energy hasn't been tested against measurement."], "caution": "The crystal's structure or ground state is in some doubt; see the notes after the results.", "structure": {"cell": {"a": 7.193, "b": 6.814, "c": 7.259}, "sites": [["Ba", "2a", 0, 0.188, 0], ["In", "2a", 0, 0.6399, 0.2816], ["Bi", "2a", 0, 0.9392, 0.5757], ["Bi", "4b", 0.2293, 0.6868, 0.919]], "relaxed_in": "r²SCAN+rVV10", "starting_structure": "a calculated one from the Alexandria database"}, "values": {"unscreened_plasma_energy_of_free_electrons_eV": 3.22, "least_unscreened_plasma_energy_over_polarisations_eV": 2.75, "polarisation_of_plasmon_and_onset": "along c", "lowest_plasmon_eV": 10.36, "interband_onset_eV": null, "reflectance_percent": {"450 nm": 52, "550 nm": 50, "633 nm": 52, "650 nm": 53}, "permittivity_at_633_nm": {"ε1": -0.13, "ε2": 17}, "dip_in_reflectance": {"wavelength_nm": 530, "reflectance_percent": 49}, "interband_ε2": {"0.5 eV": 54, "0.75 eV": 49, "1 eV": 36, "1.25 eV": 27, "1.5 eV": 22, "2 eV": 17, "3 eV": 16, "5 eV": 5.3}, "plasmonic_quality_−ε1/ε2_at_633_nm": 0.01, "colour_CIELAB": {"L*": 76, "a*": 2, "b*": -1, "C*": 2}, "sunlight_absorbed_by_an_opaque_piece_percent": 43, "daylight_through_a_10_nm_film_percent": 26, "width_of_hyperbolic_range_eV": 0.0, "absorption_of_a_small_sphere_in_water_um2_per_um3": {"400 to 700 nm": 15, "700 to 1350 nm": 5.6}, "mean_interband_ε2_from_800_to_2500_nm": 36}, "ground_state": {"method": "r²SCAN+rVV10", "program": "dft", "energy_above_hull_meV_per_atom": 118, "magnetic_order": "none"}, "notes_on_the_results": {"notes": ["The free electrons' plasma energy is 3.22 eV (3.4 along a, 2.7 along b and 3.4 along c). The plasmon is given for light polarised along c, where the crystal conducts best. That polarisation's ε₁ first rises through zero at 1.64 eV, but with an ε₂ of 17 that is too damped to count as a plasmon. The lowest zero that is sharp, or has little loss, is the plasmon at 10.36 eV.", "For light polarised along c, the ε₂ of the transitions between bands is already over 1 at 0.3 eV, the lowest energy that is looked at, so no onset is given. A clear window, in which it stays under 1 just above the plasmon, is looked for only where the plasmon lies under 5 eV.", "At 633 nm, by axis, ε is −3.6 + 19i along a, 2.2 + 17i along b and 1.0 + 16i along c. Depending on the polarisation, it reflects 57% along a, 49% along b and 49% along c, a contrast of 7 points by the unrounded values.", "The absorption of a small sphere of it in water has no strong, clear peak between 0.5 and 5 eV, but rises to 94 μm² per μm³ by 5 eV. The sphere's plasmon needs ε₁ near −3.5 and a small ε₂.", "From 0.45 eV to 2.96 eV, ε₁ is negative for one polarisation and positive for another. But to count as hyperbolic it has to be larger in size than ε₂ in both, and no such range is 0.05 eV wide. Within that stretch it comes nearest at 1.16 eV, where ε is −19 + 37i along a, 8.4 + 26i along b and −1.8 + 29i along c.", "The remaining notes are on the crystal's structure and ground state.", "The crystal's relaxation moved far from the starting structure."]}, "run_times": {"this_property": ["r²SCAN+rVV10 single point with independent-particle optics (10 atoms, 180 k-points, 90-point k-mesh for the optics, 174 bands, k·p interpolation between the k-points): 4.7 min on 4 vCPUs (Intel Xeon)."]}}